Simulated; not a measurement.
{"formula": "CaLaAgSe2S", "space_group": "Cmcm", "property": "effective masses", "method": {"name": "r²SCAN+rVV10 without spin–orbit coupling or phonons, as the bare bands' conductivity masses, averaged over each edge's carriers at 300 K", "program": "The DFT code and BoltzTraP2 26.3.1", "known_error": "In our tests against HSE06 with spin–orbit coupling, r²SCAN's mean masses were 8% off for the electrons of 12 semiconductors and 13% off for the holes of nine, which were mostly too light."}, "notes": ["A carrier's mass is the harmonic mean over directions.", "The distance to the next band is the least at one k-point, among the states within 0.1 eV of the edge.", "Coordinates of k are in the reciprocal axes of the conventional cell.", "The remaining notes are on the crystal's structure and ground state.", "r²SCAN+rVV10 puts Cu's and Ag's filled d levels too high, so such a compound's gap is typically 0.6 to 1.1 eV too narrow, and can close."], "values": {"electron_mass_mₑ": 0.99, "electron_masses_by_direction_mₑ": {"along a": 0.58, "along b": 1.5, "along c": 1.6}, "electron_density_of_states_mass_mₑ": 1.1, "effective_density_of_conduction_states_at_300_K_per_cm3": 3.1e+19, "conduction_bottom_at": "zone-boundary point k = (0, 1, 0)", "distance_to_the_next_conduction_band_eV": 0.08, "hole_mass_mₑ": 1.2, "hole_masses_by_direction_mₑ": {"along c": 0.96, "along a": 0.98, "along b": 1.8}, "hole_density_of_states_mass_mₑ": 1.1, "effective_density_of_valence_states_at_300_K_per_cm3": 2.9e+19, "valence_top_at": "Γ", "distance_to_the_next_valence_band_eV": 0.07}, "structure": {"cell": {"a": 4.146, "b": 13.298, "c": 10.811}, "sites": [["Ag", "4c", 0, 0.4811, 0.25], ["Ca", "4c", 0, 0.7461, 0.25], ["La", "4a", 0, 0, 0], ["Se", "8f", 0, 0.3483, 0.072], ["S", "4c", 0, 0.0948, 0.25]], "relaxed_in": "r²SCAN+rVV10", "starting_structure": "a calculated one from the Open Quantum Materials Database"}, "ground_state": {"method": "r²SCAN+rVV10", "program": "dft", "energy_above_hull_meV_per_atom": 96, "magnetic_order": "none"}, "run_times": {"this_property": ["r²SCAN+rVV10 single point with band energies, 6 runs (12 atoms, 48 k-points): from 10 s (bands at 34 k-points) to 34 s (bands at 227 k-points) on 16 vCPUs (AMD EPYC), summing to 1.7 min.", "BoltzTraP2, band interpolation and Boltzmann transport (12 atoms, 6 bands, 514 irreducible k-points): 16 s on 4 vCPUs (AMD EPYC).", "Together these used 29 vCPU-minutes."]}}